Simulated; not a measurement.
{"formula": "Rb3KTl2F6", "space_group": "C2/m", "property": "effective masses", "method": {"name": "r²SCAN without spin–orbit coupling or phonons, as the bare bands' conductivity masses, averaged over each edge's carriers at 300 K", "program": "The DFT code and BoltzTraP2 26.3.1"}, "notes": ["A carrier's mass is the harmonic mean over directions.", "The distance to the next band is the least at one k-point, among the states within 0.1 eV of the edge.", "Spin–orbit coupling on its heavy atoms can change the masses markedly.", "Coordinates of k are in the reciprocal axes of the conventional cell.", "The remaining notes are on the crystal's structure and ground state.", "Without spin–orbit coupling, the gap in r²SCAN of a halide of Tl or Pb is typically about 10% too narrow.", "With spin–orbit coupling a gap in r²SCAN is usually too narrow, so it needn't be nearer the real one than the gap without."], "caution": "Some of these results are doubtful; see the notes after them.", "structure": {"cell": {"a": 6.811, "b": 11.788, "c": 6.817, "beta": 109.48}, "sites": [["Rb", "2a", 0, 0, 0], ["Rb", "4g", 0, 0.3313, 0], ["K", "2d", 0, 0.5, 0.5], ["Tl", "4h", 0, 0.1659, 0.5], ["F", "4i", 0.2571, 0, 0.7453], ["F", "8j", 0.2434, 0.3377, 0.7437]], "relaxed_in": "r²SCAN", "starting_structure": "a calculated one from the Alexandria database"}, "values": {"electron_mass_mₑ": 0.62, "electron_masses_by_direction_mₑ": {"at 4° from the normal to the ab plane": 0.48, "at 4° from a": 0.71, "along b": 0.72}, "electron_density_of_states_mass_mₑ": 0.62, "effective_density_of_conduction_states_at_300_K_per_cm3": 1.2e+19, "conduction_bottom_at": "zone-boundary point k = (0, 0, 0.5)", "distance_to_the_next_conduction_band_eV": 0.78, "hole_mass_mₑ": 4.0, "hole_masses_by_direction_mₑ": {"at 4° from a": 2.6, "along b": 3.0, "at 4° from the normal to the ab plane": 25}, "hole_density_of_states_mass_mₑ": 5.9, "effective_density_of_valence_states_at_300_K_per_cm3": 3.6e+20, "valence_top_at": "near k = (0.1, 0, −0.26)", "distance_to_the_next_valence_band_eV": 0.36}, "ground_state": {"method": "r²SCAN", "program": "dft", "energy_above_hull_meV_per_atom": 20, "magnetic_order": "none"}, "notes_on_the_results": {"on_the_method": {"known_error": "We have no test on bands as narrow as its holes', whose masses depend strongly on the functional, and whose real carriers often hop as small polarons."}}, "run_times": {"this_property": ["r²SCAN single point with band energies, 5 runs (12 atoms, 32 k-points): from 7 s (bands at 68 k-points) to 19 s (bands at 320 k-points) on 16 vCPUs (Intel Xeon), summing to 65 s.", "r²SCAN single point with band energies (12 atoms, 32 k-points, bands at 1 k-point): 10 s on 4 vCPUs (Intel Xeon).", "BoltzTraP2, band interpolation and Boltzmann transport (12 atoms, 3 bands, 439 irreducible k-points): 5 s on 4 vCPUs (Intel Xeon).", "Together these used 18 vCPU-minutes."]}}